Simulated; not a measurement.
{"formula": "La3Mg3Pd2In", "space_group": "P-62m", "property": "electric field gradients and quadrupole couplings", "method": {"name": "r²SCAN", "program": "our DFT code", "known_error": "In our tests on 74 crystals, 83 quadrupole couplings of various elements lay typically 10% from the measured ones, and within 25% four times in five, though small ones can be far off."}, "notes": ["The gradients are for atoms at rest. Vzz is the tensor's principal value of largest size. A coupling is the size of eQVzz/h, for the isotope's tabulated quadrupole moment Q (Stone, IAEA, INDC(NDS)-0833, 2021).", "Spin–orbit coupling is left out, which can move the gradients at and beside In. In our tests it moved some heavy elements' by next to nothing, and Bi's in Bi₂Se₃ by over half.", "The gradient at Pd is what is left of large parts that cancel. In our repeats of gradients over 0.3 × 10²¹ V/m² that passed our other checks, our DFT code's and VASP's sizes differed by over a quarter at 3 of 36 sites of Pd and 12 of 55 of Pt."], "caution": "Some of these results are doubtful; see the notes after them.", "structure": {"cell": {"a": 7.645, "c": 4.485}, "sites": [["La", "3f", 0.4308, 0, 0], ["Mg", "3g", 0.7545, 0, 0.5], ["Pd", "2d", "1/3", "2/3", 0.5], ["In", "1a", 0, 0, 0]], "relaxed_in": "r²SCAN", "starting_structure": "a calculated one from the Open Quantum Materials Database"}, "values": {"sites": {"La": {"Vzz_1e21_V_per_m2": -10.2, "asymmetry": 0.49, "isotope": "139La", "quadrupole_coupling_size_MHz": 50.8, "highest_NQR_line_MHz": 10.6}, "Mg": {"Vzz_1e21_V_per_m2": -0.16, "asymmetry": 0.69, "isotope": "25Mg", "quadrupole_coupling_size_MHz": 0.758, "highest_NQR_line_MHz": 0.211}, "Pd": {"Vzz_1e21_V_per_m2": 11.0, "asymmetry": 0.0, "isotope": "105Pd", "quadrupole_coupling_size_MHz": 175, "highest_NQR_line_MHz": 52.6}, "In": {"Vzz_1e21_V_per_m2": -5.57, "asymmetry": 0.0, "Vzz_axis": "along c", "isotope": "115In", "quadrupole_coupling_size_MHz": 104, "highest_NQR_line_MHz": 17.3}}}, "ground_state": {"method": "r²SCAN", "program": "our DFT code", "energy_above_hull_meV_per_atom": 53, "magnetic_order": "none"}, "notes_on_the_results": {"notes": ["By Löwdin's projections, In's p orbital along the axis of Vzz holds 1.28 electrons, and the two across it 1.06 each on average. These counts move charge from anions to cations, so they compare only between sites with like neighbours, and to about 0.03 electron. In our tests such counts followed large changes of a gradient, but not always those of about 10%.", "At La, Mg and Pd, a coarser mesh of k-points may change the gradient by up to a quarter, or by 0.04 × 10²¹ V/m² where it is small."]}, "run_times": {"this_property": ["Our DFT code, r²SCAN single point with electric field gradients (9 atoms, 2,178 k-points): 23 s on 16 vCPUs (AMD EPYC).", "Our DFT code, r²SCAN single point with electric field gradients (9 atoms, 1,134 k-points): 39 s on 4 vCPUs (AMD EPYC).", "Our DFT code, r²SCAN single point (9 atoms, 539 k-points): 27 s on 4 vCPUs (AMD EPYC).", "Together these used 11 vCPU-minutes."]}}